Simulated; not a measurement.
{"formula": "Ba6PSe2Cl3", "space_group": "C2/m", "property": "optical response and colour of a metal", "method": {"name": "r²SCAN+rVV10", "program": "dft", "known_error": "In our tests on 21 metals, its reflectance near 633 nm missed the measured one by 4 percentage points in the median, but by 19 to 28 in copper, TiN and AuAl₂, and in an earlier test by 38 in VN."}, "notes": ["The spectrum is that of independent particles, without local fields or spin–orbit coupling. The free electrons' damping isn't calculated, but taken as 0.1 eV. The transitions between bands are smeared by 0.1 eV, and their lifetimes, which would smooth peaks and dips, are left out.", "A reflectance is a flat surface's at normal incidence, and the colour is that of its mirror reflection in daylight. They and ε are means over polarisations. The film is free-standing and has that mean ε, and the sunlight is AM1.5G. The sphere is far smaller than the wavelength, and a value for a range is a mean over photon energy. The dip is the lowest clear local minimum from 390 to 750 nm, and its place is only rough.", "The lowest plasmon is taken as the first energy at which ε₁ rises through zero with an ε₂ under 2, or under 5 if that zero is sharp. The strongest peak of energy loss can lie far higher."], "values": {"unscreened_plasma_energy_of_free_electrons_eV": 3.3, "polarisation_of_plasmon_and_onset": "none, as they are those of the mean ε", "lowest_plasmon_eV": 1.53, "interband_onset_eV": null, "width_of_clear_window_above_plasmon_eV": 0.79, "reflectance_percent": {"450 nm": 13, "550 nm": 11, "633 nm": 4, "650 nm": 3}, "permittivity_at_633_nm": {"ε1": 2.2, "ε2": 0.31}, "dip_in_reflectance": {"wavelength_nm": 720, "reflectance_percent": 1}, "interband_ε2": {"0.5 eV": 0.31, "0.75 eV": 0.24, "1 eV": 0.23, "1.25 eV": 0.2, "1.5 eV": 0.17, "2 eV": 0.16, "3 eV": 1.7, "5 eV": 2.8}, "colour_CIELAB": {"L*": 37, "a*": -12, "b*": -9, "C*": 15}, "sunlight_absorbed_by_an_opaque_piece_percent": 64, "daylight_through_a_10_nm_film_percent": 90, "width_of_hyperbolic_range_eV": 0.0, "absorption_of_a_small_sphere_in_water_um2_per_um3": {"400 to 700 nm": 6.0, "700 to 1350 nm": 30}, "mean_interband_ε2_from_800_to_2500_nm": 0.22}, "structure": {"cell": {"a": 7.983, "b": 13.849, "c": 7.785, "beta": 109.96}, "sites": [["Ba", "4i", 0.2444, 0, 0.7597], ["Ba", "8j", 0.2421, 0.1622, 0.2398], ["P", "2a", 0, 0, 0], ["Se", "4g", 0, 0.3335, 0], ["Cl", "2d", 0, 0.5, 0.5], ["Cl", "4h", 0, 0.1682, 0.5]], "relaxed_in": "r²SCAN+rVV10", "starting_structure": "a calculated one from the Alexandria database"}, "ground_state": {"method": "r²SCAN+rVV10", "program": "dft", "energy_above_hull_meV_per_atom": 5, "magnetic_order": "none"}, "notes_on_the_results": {"notes": ["With the transitions between bands, the lowest plasmon lies at 1.53 eV, where the mean ε₁ rises through zero and ε₂, with the free electrons' part, is 0.47.", "Up to 8 eV, the mean ε₂ of the transitions between bands has local peaks of 1.8 at 3.0 eV and 5.0 at 6.6 eV. It is already over 1 at 0.3 eV, the lowest energy that is looked at, so no onset is given. But it falls under 1 higher up. Counting only energies below 5 eV, it stays there longest from 0.32 eV, and that stretch ends at 2.32 eV. It stays under 1 from the plasmon up to 2.32 eV, which is a clear window of 0.79 eV.", "Between 0.5 and 5 eV, a small sphere of it in water absorbs with its most prominent peak at 1.18 eV, where its cross-section for each volume is 141 μm² per μm³ and ε is −3.4 + 0.83i. The sphere's plasmon needs ε₁ near −3.5 and a small ε₂.", "From 7.44 eV to 7.88 eV, ε₁ is negative for one polarisation and positive for another. But to count as hyperbolic it has to be larger in size than ε₂ in both, and no such range is 0.05 eV wide. Within that stretch it comes nearest at 7.68 eV, where ε is −0.73 + 3.6i along b and 0.64 + 2.5i perpendicular to the ab plane."]}, "run_times": {"this_property": ["r²SCAN+rVV10 single point with independent-particle optics (12 atoms, 180 k-points, 199 bands, k·p interpolation between the k-points): 2.2 min on 16 vCPUs (Intel Xeon)."]}}